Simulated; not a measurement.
{"formula": "Ti3GaC2", "space_group": "P6_3/mmc", "property": "orbital make-up of the electronic states", "method": {"name": "r²SCAN, with Löwdin's projections of the states", "program": "our DFT code", "known_error": "In our tests on 61 crystals, our DFT code and VASP agreed within 0.05 eV on a centre and 1 point on a share nine times in ten, but another choice of orbitals often changes a share by 10 to 60% of itself, and typically moves a centre by 0.1 eV, or by 0.3 for an early metal's d and 0.7 for a metal's p."}, "notes": ["Our DFT code projects the states on free atoms' orbitals, made orthogonal by Löwdin's method, and our own script averages over energy, so counts and shares are approximate.", "A shell's centre is the mean energy of the middle 80% of its filled states, over all its element's atoms, and its marks are the means around their 10% and 90% points. Its count includes its share of the bonds, so a formally empty shell has one too.", "Energies are from the Fermi level, and states are counted down to −17 eV. A shell may have gaps between its marks, so its centre is a mean and needn't be a level. Weight in a distant band can pull a mark far out, and the centre too.", "Densities of states are of both spins, and are converged to about 5%, except beside narrow peaks and in dips. Those at the Fermi level are averaged over about 0.1 eV, so beside a steep edge they take in its tail.", "The rest of the states lies in shells that aren't named, such as most elements' outer s, or in no orbital, as between the atoms. Most metals' empty p shells aren't projected on, so their neighbours' counts and shares take in part of that weight."], "structure": {"cell": {"a": 3.078, "c": 18.247}, "sites": [["Ti", "2a", 0, 0, 0], ["Ti", "4f", "1/3", "2/3", 0.1296], ["Ga", "2b", 0, 0, 0.25], ["C", "4f", "1/3", "2/3", 0.5709]], "relaxed_in": "r²SCAN", "starting_structure": "a calculated one from the Materials Cloud three-dimensional crystals database, as copied in the data set Massive Atomic Diversity"}, "values": {"filled_shells": {"Ti 3d": {"electrons_per_atom": 2.8, "centre_eV": -2.62, "lower_mark_eV": null, "upper_mark_eV": -0.6}, "Ga 4s": {"electrons_per_atom": 1.2, "centre_eV": -5.83, "lower_mark_eV": -8.5, "upper_mark_eV": -2.5}, "Ga 4p": {"electrons_per_atom": 2.3, "centre_eV": -2.43, "lower_mark_eV": null, "upper_mark_eV": -0.8}, "C 2p": {"electrons_per_atom": 3.4, "centre_eV": -3.31, "lower_mark_eV": -4.9, "upper_mark_eV": -2.0}}, "states_at_the_fermi_level_per_eV_per_atom": 0.28, "mean_states_per_eV_per_atom_in_ranges_from_the_fermi_level": {"−1.5 to 0 eV": 0.47, "−0.3 to 0 eV": 0.29, "0 to 0.3 eV": 0.24, "0 to 1.5 eV": 0.36}, "shares_at_the_fermi_level_percent": {"Ti 3d": 82, "Ga 4p": 10, "C 2p": 4, "Ga 4s": 1, "the rest": 3}, "states_at_the_fermi_level_per_eV_per_atom_of_its_element": {"Ti 3d": 0.46, "Ga 4s": 0.025, "Ga 4p": 0.16, "C 2p": 0.034}}, "ground_state": {"method": "r²SCAN", "program": "our DFT code", "energy_above_hull_meV_per_atom": 0, "magnetic_order": "none"}, "notes_on_the_results": {"notes": ["Part of Ti 3d lies far down, among the s bands, which pull its lower mark down to −7.2 eV, so that isn't given as a value.", "Part of Ga 4p lies far down, among the s bands, which pull its lower mark down to −6.9 eV, so that isn't given as a value.", "Within 1.5 eV of the Fermi level the density of states, per eV and atom and averaged over about 0.1 eV, is highest (1.08) at −1.15 eV. It stays above half of that from −1.38 to −0.98 eV. Within 1.5 eV of the Fermi level it is lowest (0.22) at +0.25 eV."]}, "run_times": {"this_property": ["Our DFT code, r²SCAN single point with density of states (12 atoms, 507 k-points, 2,500-point k-mesh for the density of states): 18 s on 16 vCPUs (AMD EPYC)."]}}